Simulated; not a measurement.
{"material": "amorphous Y₀.₆Mg₀.₄O₁.₃ on GaN", "family": "amorphous insulators on GaN and silicon carbide", "design": {"channel": "GaN", "host": "Y", "guest": "Mg", "share": 0.4, "nitrogen": 0}, "what": "one periodic stack of amorphous Y₀.₆Mg₀.₄O₁.₃ and GaN(0001), with two interfaces", "formula": "Ga120Mg20Y30H18N120O74", "method": "Quenched from the melt with the learned potential PET-MAD, and partly relaxed in r²SCAN with the channel's inner planes held. The barriers use this stack's line-up, HSE06 edges for the channel, and dielectric-dependent PBE0 edges for the vibrating glass. The channel is two mirrored halves, whose backs are capped with hydrogen and face each other across a gap.", "check_against_measurements": {"summary": "Barriers for holes were compared with 18 photoemission values from three groups, mostly of simple oxides on GaN. A change of insulator within one group's values was 0.63 eV off, against 1.03 eV for predicting no change, but among the metal oxides alone it was hardly better than predicting no change. Barriers for electrons failed the same check (1.6 eV off, no better than no change), and oxynitrides, the interface's own dipole and the other properties are unchecked.", "properties": {"barrier for holes": {"bar": "missed, with an error in a change of 0.63 eV, where 0.5 was allowed and predicting no change gives 1.03", "least_change_taken_as_resolved": "0.65 eV"}}, "failed": {"barrier for electrons": "an error in a change of 1.63 eV, against a bar of 0.50 and 1.60 for predicting no change"}}, "known_limit": "Against 12 measured cases on GaN and SiC, ten of this method's conduction edges were within about 0.8 eV, as often high as low. MgO's was about 3 eV too low, and that of an oxide of Al and Ti 1.5 eV too high. So a change in the barrier for electrons between insulators was no better than predicting none.", "caveats": ["By our own rule, a cell is partly crystallised if its cations' strongest Bragg peak is over half a perfect crystal's. Glassy ones have 0.15 to 0.4 of it, and some lie between.", "The hybrid's gaps of these glasses can miss those of real films by about 2 eV either way. Silica's is 9.9 eV against a measured 8.9 (Afanas'ev and Stesmans, 2000), and MgO's barriers on GaN are 2.3 eV for holes and 0.1 for electrons, against a measured 1.2 and 2.8 (Supardan and colleagues, 2019)."], "quench_ps": 13.8, "partly_crystallised": false, "strongest_bragg_peak_of_the_cations": 0.353, "barriers_ev": {"electrons": 1.76, "holes": 0.665}, "r2scan_gap_at_one_k_point_ev": 2.147, "largest_force_left_ev_angstrom": 0.067, "structure_from_learned_potential": {"lattice_angstrom": [[9.567, 5.524, 0.0], [-9.567, 5.524, 0.0], [0.0, 0.0, 47.106]], "sites_fractional": [["Ga", 0.0018, 0.5058, 0.597], ["Ga", 0.1689, 0.8407, 0.5972], ["Ga", 0.9971, 0.0025, 0.5974], ["Ga", 0.1673, 0.3374, 0.5873], ["Ga", 0.3333, 0.674, 0.5964], ["Ga", 0.3353, 0.1706, 0.5965], ["Ga", 0.5026, 0.5039, 0.5962], ["Ga", 0.6703, 0.84, 0.5951], ["Ga", 0.5022, 0.0058, 0.5954], ["Ga", 0.6675, 0.339, 0.5961], ["Ga", 0.837, 0.6703, 0.5953], ["Ga", 0.8347, 0.1762, 0.5952], ["N", 0.1668, 0.6727, 0.5826], ["N", 0.334, 0.0048, 0.5822], ["N", 0.1667, 0.1686, 0.5825], ["N", 0.3357, 0.506, 0.5823], ["N", 0.5022, 0.8381, 0.5819], ["N", 0.4993, 0.3368, 0.5822], ["N", 0.6679, 0.6704, 0.5822], ["N", 0.836, 0.0084, 0.582], ["N", 0.6667, 0.1728, 0.5815], ["N", 0.8347, 0.5025, 0.5818], ["N", 0.0028, 0.8393, 0.5823], ["N", 0.0026, 0.3407, 0.5812], ["Ga", 0.1663, 0.6675, 0.5411], ["Ga", 0.3331, 0.0001, 0.5408], ["Ga", 0.1665, 0.1643, 0.54], ["Ga", 0.3361, 0.5033, 0.5398], ["Ga", 0.5006, 0.8345, 0.5407], ["Ga", 0.5003, 0.3336, 0.5408], ["Ga", 0.6672, 0.6673, 0.5407], ["Ga", 0.834, 0.0008, 0.5408], ["Ga", 0.6662, 0.1674, 0.5405], ["Ga", 0.8333, 0.5002, 0.5407], ["Ga", 0.0007, 0.8338, 0.541], ["Ga", 0.998, 0.3342, 0.5394], ["N", 0.0, 0.5, 0.5269], ["N", 0.1667, 0.8333, 0.5269], ["N", 0.0, 0.0, 0.5269], ["N", 0.1667, 0.3333, 0.5269], ["N", 0.3333, 0.6667, 0.5269], ["N", 0.3333, 0.1667, 0.5269], ["N", 0.5, 0.5, 0.5269], ["N", 0.6667, 0.8333, 0.5269], ["N", 0.5, 0.0, 0.5269], ["N", 0.6667, 0.3333, 0.5269], ["N", 0.8333, 0.6667, 0.5269], ["N", 0.8333, 0.1667, 0.5269], ["Ga", 0.0, 0.5, 0.4854], ["Ga", 0.1667, 0.8333, 0.4854], ["Ga", 0.0, 0.0, 0.4854], ["Ga", 0.1667, 0.3333, 0.4854], ["Ga", 0.3333, 0.6667, 0.4854], ["Ga", 0.3333, 0.1667, 0.4854], ["Ga", 0.5, 0.5, 0.4854], ["Ga", 0.6667, 0.8333, 0.4854], ["Ga", 0.5, 0.0, 0.4854], ["Ga", 0.6667, 0.3333, 0.4854], ["Ga", 0.8333, 0.6667, 0.4854], ["Ga", 0.8333, 0.1667, 0.4854], ["N", 0.1667, 0.6667, 0.4718], ["N", 0.3333, 1.0, 0.4718], ["N", 0.1667, 0.1667, 0.4718], ["N", 0.3333, 0.5, 0.4718], ["N", 0.5, 0.8333, 0.4718], ["N", 0.5, 0.3333, 0.4718], ["N", 0.6667, 0.6667, 0.4718], ["N", 0.8333, 1.0, 0.4718], ["N", 0.6667, 0.1667, 0.4718], ["N", 0.8333, 0.5, 0.4718], ["N", 0.0, 0.8333, 0.4718], ["N", 1.0, 0.3333, 0.4718], ["Ga", 0.1667, 0.6667, 0.4302], ["Ga", 0.3333, 1.0, 0.4302], ["Ga", 0.1667, 0.1667, 0.4302], ["Ga", 0.3333, 0.5, 0.4302], ["Ga", 0.5, 0.8333, 0.4302], ["Ga", 0.5, 0.3333, 0.4302], ["Ga", 0.6667, 0.6667, 0.4302], ["Ga", 0.8333, 1.0, 0.4302], ["Ga", 0.6667, 0.1667, 0.4302], ["Ga", 0.8333, 0.5, 0.4302], ["Ga", 0.0, 0.8333, 0.4302], ["Ga", 1.0, 0.3333, 0.4302], ["N", 0.0, 0.5, 0.4166], ["N", 0.1667, 0.8333, 0.4166], ["N", 0.0, 0.0, 0.4166], ["N", 0.1667, 0.3333, 0.4166], ["N", 0.3333, 0.6667, 0.4166], ["N", 0.3333, 0.1667, 0.4166], ["N", 0.5, 0.5, 0.4166], ["N", 0.6667, 0.8333, 0.4166], ["N", 0.5, 0.0, 0.4166], ["N", 0.6667, 0.3333, 0.4166], ["N", 0.8333, 0.6667, 0.4166], ["N", 0.8333, 0.1667, 0.4166], ["Ga", 0.0, 0.5, 0.3751], ["Ga", 0.1667, 0.8333, 0.3751], ["Ga", 0.0, 0.0, 0.3751], ["Ga", 0.1667, 0.3333, 0.3751], ["Ga", 0.3333, 0.6667, 0.3751], ["Ga", 0.3333, 0.1667, 0.3751], ["Ga", 0.5, 0.5, 0.3751], ["Ga", 0.6667, 0.8333, 0.3751], ["Ga", 0.5, 0.0, 0.3751], ["Ga", 0.6667, 0.3333, 0.3751], ["Ga", 0.8333, 0.6667, 0.3751], ["Ga", 0.8333, 0.1667, 0.3751], ["N", 0.1667, 0.6667, 0.3615], ["N", 0.3333, 1.0, 0.3615], ["N", 0.1667, 0.1667, 0.3615], ["N", 0.3333, 0.5, 0.3615], ["N", 0.5, 0.8333, 0.3615], ["N", 0.5, 0.3333, 0.3615], ["N", 0.6667, 0.6667, 0.3615], ["N", 0.8333, 1.0, 0.3615], ["N", 0.6667, 0.1667, 0.3615], ["N", 0.8333, 0.5, 0.3615], ["N", 0.0, 0.8333, 0.3615], ["N", 1.0, 0.3333, 0.3615], ["H", 0.3333, 1.0, 0.3398], ["H", 0.1667, 0.1667, 0.3398], ["H", 0.3333, 0.5, 0.3398], ["H", 0.5, 0.8333, 0.3398], ["H", 0.6667, 0.6667, 0.3398], ["H", 0.6667, 0.1667, 0.3398], ["H", 0.8333, 0.5, 0.3398], ["H", 0.0, 0.8333, 0.3398], ["H", 1.0, 0.3333, 0.3398], ["Ga", 0.9991, 0.496, 0.9996], ["Ga", 0.1703, 0.8283, 0.0014], ["Ga", 0.0006, 0.9938, 0.0086], ["Ga", 0.1667, 0.3326, 0.0076], ["Ga", 0.3346, 0.6629, 0.9982], ["Ga", 0.3384, 0.1649, 0.0001], ["Ga", 0.5103, 0.4978, 0.9971], ["Ga", 0.6659, 0.8288, 0.9978], ["Ga", 0.4984, 0.9998, 0.9982], ["Ga", 0.6728, 0.3336, 0.9964], ["Ga", 0.8392, 0.6787, 0.9984], ["Ga", 0.8352, 0.1593, 0.0001], ["N", 0.1683, 0.6586, 0.0138], ["N", 0.3337, 0.9983, 0.0145], ["N", 0.1681, 0.165, 0.0139], ["N", 0.339, 0.4968, 0.0123], ["N", 0.4996, 0.831, 0.0124], ["N", 0.506, 0.3319, 0.0127], ["N", 0.6666, 0.6656, 0.0132], ["N", 0.8326, 0.9927, 0.0145], ["N", 0.6703, 0.166, 0.0122], ["N", 0.8351, 0.5049, 0.0116], ["N", 0.0067, 0.8321, 0.0159], ["N", 0.9986, 0.3295, 0.0147], ["Ga", 0.1673, 0.6651, 0.0549], ["Ga", 0.334, 0.9996, 0.0552], ["Ga", 0.1687, 0.1667, 0.057], ["Ga", 0.3375, 0.503, 0.0552], ["Ga", 0.5002, 0.8336, 0.0541], ["Ga", 0.5024, 0.3343, 0.0542], ["Ga", 0.6668, 0.6669, 0.0544], ["Ga", 0.8306, 0.9986, 0.0561], ["Ga", 0.666, 0.1668, 0.0541], ["Ga", 0.8326, 0.5003, 0.0539], ["Ga", 0.0004, 0.8302, 0.0568], ["Ga", 0.9979, 0.3332, 0.0562], ["N", 0.0, 0.5, 0.0687], ["N", 0.1667, 0.8333, 0.0687], ["N", 0.0, 0.0, 0.0687], ["N", 0.1667, 0.3333, 0.0687], ["N", 0.3333, 0.6667, 0.0687], ["N", 0.3333, 0.1667, 0.0687], ["N", 0.5, 0.5, 0.0687], ["N", 0.6667, 0.8333, 0.0687], ["N", 0.5, 0.0, 0.0687], ["N", 0.6667, 0.3333, 0.0687], ["N", 0.8333, 0.6667, 0.0687], ["N", 0.8333, 0.1667, 0.0687], ["Ga", 0.0, 0.5, 0.1103], ["Ga", 0.1667, 0.8333, 0.1103], ["Ga", 0.0, 0.0, 0.1103], ["Ga", 0.1667, 0.3333, 0.1103], ["Ga", 0.3333, 0.6667, 0.1103], ["Ga", 0.3333, 0.1667, 0.1103], ["Ga", 0.5, 0.5, 0.1103], ["Ga", 0.6667, 0.8333, 0.1103], ["Ga", 0.5, 0.0, 0.1103], ["Ga", 0.6667, 0.3333, 0.1103], ["Ga", 0.8333, 0.6667, 0.1103], ["Ga", 0.8333, 0.1667, 0.1103], ["N", 0.1667, 0.6667, 0.1239], ["N", 0.3333, 1.0, 0.1239], ["N", 0.1667, 0.1667, 0.1239], ["N", 0.3333, 0.5, 0.1239], ["N", 0.5, 0.8333, 0.1239], ["N", 0.5, 0.3333, 0.1239], ["N", 0.6667, 0.6667, 0.1239], ["N", 0.8333, 1.0, 0.1239], ["N", 0.6667, 0.1667, 0.1239], ["N", 0.8333, 0.5, 0.1239], ["N", 0.0, 0.8333, 0.1239], ["N", 1.0, 0.3333, 0.1239], ["Ga", 0.1667, 0.6667, 0.1654], ["Ga", 0.3333, 1.0, 0.1654], ["Ga", 0.1667, 0.1667, 0.1654], ["Ga", 0.3333, 0.5, 0.1654], ["Ga", 0.5, 0.8333, 0.1654], ["Ga", 0.5, 0.3333, 0.1654], ["Ga", 0.6667, 0.6667, 0.1654], ["Ga", 0.8333, 1.0, 0.1654], ["Ga", 0.6667, 0.1667, 0.1654], ["Ga", 0.8333, 0.5, 0.1654], ["Ga", 0.0, 0.8333, 0.1654], ["Ga", 1.0, 0.3333, 0.1654], ["N", 0.0, 0.5, 0.179], ["N", 0.1667, 0.8333, 0.179], ["N", 0.0, 0.0, 0.179], ["N", 0.1667, 0.3333, 0.179], ["N", 0.3333, 0.6667, 0.179], ["N", 0.3333, 0.1667, 0.179], ["N", 0.5, 0.5, 0.179], ["N", 0.6667, 0.8333, 0.179], ["N", 0.5, 0.0, 0.179], ["N", 0.6667, 0.3333, 0.179], ["N", 0.8333, 0.6667, 0.179], ["N", 0.8333, 0.1667, 0.179], ["Ga", 0.0, 0.5, 0.2205], ["Ga", 0.1667, 0.8333, 0.2205], ["Ga", 0.0, 0.0, 0.2205], ["Ga", 0.1667, 0.3333, 0.2205], ["Ga", 0.3333, 0.6667, 0.2205], ["Ga", 0.3333, 0.1667, 0.2205], ["Ga", 0.5, 0.5, 0.2205], ["Ga", 0.6667, 0.8333, 0.2205], ["Ga", 0.5, 0.0, 0.2205], ["Ga", 0.6667, 0.3333, 0.2205], ["Ga", 0.8333, 0.6667, 0.2205], ["Ga", 0.8333, 0.1667, 0.2205], ["N", 0.1667, 0.6667, 0.2341], ["N", 0.3333, 1.0, 0.2341], ["N", 0.1667, 0.1667, 0.2341], ["N", 0.3333, 0.5, 0.2341], ["N", 0.5, 0.8333, 0.2341], ["N", 0.5, 0.3333, 0.2341], ["N", 0.6667, 0.6667, 0.2341], ["N", 0.8333, 1.0, 0.2341], ["N", 0.6667, 0.1667, 0.2341], ["N", 0.8333, 0.5, 0.2341], ["N", 0.0, 0.8333, 0.2341], ["N", 1.0, 0.3333, 0.2341], ["H", 0.3333, 1.0, 0.2558], ["H", 0.1667, 0.1667, 0.2558], ["H", 0.3333, 0.5, 0.2558], ["H", 0.5, 0.8333, 0.2558], ["H", 0.6667, 0.6667, 0.2558], ["H", 0.6667, 0.1667, 0.2558], ["H", 0.8333, 0.5, 0.2558], ["H", 0.0, 0.8333, 0.2558], ["H", 1.0, 0.3333, 0.2558], ["O", 0.748, 0.9594, 0.844], ["O", 0.6849, 0.6806, 0.6795], ["O", 0.6286, 0.1444, 0.8341], ["Mg", 0.3033, 0.6235, 0.8767], ["O", 0.5064, 0.87, 0.6783], ["Y", 0.3368, 0.6844, 0.7776], ["O", 0.4639, 0.6485, 0.9035], ["O", 0.6965, 0.2185, 0.6871], ["O", 0.6867, 0.3366, 0.9566], ["O", 0.5067, 0.613, 0.7771], ["Mg", 0.8408, 0.8258, 0.6537], ["O", 0.6639, 0.048, 0.7469], ["O", 0.8599, 0.7595, 0.9636], ["Y", 0.8451, 0.2901, 0.9348], ["O", 0.8428, 0.6698, 0.6342], ["Mg", 0.9751, 0.8808, 0.7715], ["O", 0.1563, 0.0121, 0.7416], ["O", 0.1847, 0.1509, 0.6861], ["O", 0.5029, 0.0136, 0.6345], ["O", 0.8056, 0.8108, 0.9026], ["O", 0.9917, 0.8368, 0.6881], ["O", 0.9361, 0.8124, 0.8434], ["O", 0.7389, 0.3279, 0.7518], ["Mg", 0.2776, 0.6167, 0.7107], ["O", 0.8672, 0.1471, 0.9627], ["O", 0.9909, 0.2382, 0.8444], ["O", 0.6884, 0.8506, 0.6344], ["Y", 0.7942, 0.1499, 0.8684], ["Mg", 0.3184, 0.1629, 0.7155], ["Y", 0.1273, 0.2651, 0.8866], ["Mg", 0.0013, 0.8894, 0.8825], ["Y", 0.9971, 0.0377, 0.7135], ["O", 0.9944, 0.9944, 0.636], ["Y", 0.6703, 0.8452, 0.7628], ["O", 0.3093, 0.8349, 0.7505], ["Mg", 0.1496, 0.4046, 0.8245], ["O", 0.3406, 0.684, 0.6346], ["O", 0.9717, 0.6488, 0.9094], ["Y", 0.2849, 0.1007, 0.8331], ["Y", 0.251, 0.9824, 0.9351], ["O", 0.1822, 0.8555, 0.6372], ["Y", 0.5012, 0.1715, 0.6623], ["O", 0.6699, 0.8529, 0.9594], ["O", 0.5945, 0.6176, 0.844], ["Y", 0.477, 0.524, 0.7306], ["Y", 0.1383, 0.639, 0.9349], ["Mg", 0.1525, 0.0062, 0.6565], ["Mg", 0.2503, 0.1523, 0.7729], ["Mg", 0.1754, 0.3388, 0.7581], ["O", 0.124, 0.4988, 0.8986], ["Y", 0.4577, 0.4597, 0.8752], ["O", 0.3529, 0.5166, 0.6897], ["O", 0.1198, 0.0864, 0.8615], ["O", 0.7028, 0.4993, 0.8052], ["Mg", 0.572, 0.9253, 0.828], ["O", 0.3279, 0.1666, 0.9619], ["O", 0.6207, 0.9763, 0.8973], ["Mg", 0.9692, 0.5134, 0.882], ["O", 0.5307, 0.9047, 0.7898], ["O", 0.2265, 0.5206, 0.746], ["O", 0.4718, 0.9962, 0.9602], ["Mg", 0.6801, 0.3854, 0.7127], ["O", 0.255, 0.9, 0.8436], ["O", 0.3063, 0.8194, 0.9105], ["Mg", 0.3882, 0.5226, 0.9365], ["O", 0.176, 0.5921, 0.8105], ["O", 0.4645, 0.3154, 0.8442], ["O", 0.797, 0.3299, 0.8883], ["Mg", 0.6781, 0.5213, 0.6562], ["Y", 0.3258, 0.3409, 0.6647], ["Y", 0.8818, 0.9765, 0.9365], ["O", 0.8356, 0.064, 0.6949], ["O", 0.9208, 0.1617, 0.9069], ["Y", 0.017, 0.669, 0.6625], ["O", 0.1541, 0.8028, 0.9636], ["Y", 0.8329, 0.2161, 0.7259], ["O", 0.324, 0.3523, 0.9128], ["O", 0.8169, 0.8567, 0.7952], ["O", 0.4927, 0.3382, 0.6903], ["Y", 0.5938, 0.1431, 0.7845], ["O", 0.2336, 0.3197, 0.7973], ["O", 0.6338, 0.4584, 0.8968], ["O", 0.9956, 0.5029, 0.6356], ["O", 0.445, 0.7922, 0.8552], ["O", 0.1953, 0.7171, 0.6925], ["O", 0.4962, 0.5005, 0.6356], ["Y", 0.4202, 0.9598, 0.8769], ["Y", 0.959, 0.0232, 0.827], ["Y", 0.7098, 0.0341, 0.659], ["O", 0.9877, 0.7058, 0.7699], ["Y", 0.7842, 0.6293, 0.9262], ["O", 0.4886, 0.7394, 0.7303], ["Mg", 0.3405, 0.8397, 0.6556], ["O", 0.3325, 0.6435, 0.9586], ["O", 0.6843, 0.5407, 0.7354], ["Y", 0.4754, 0.4332, 0.8038], ["Y", 0.1345, 0.8122, 0.7295], ["O", 0.5263, 0.4968, 0.9581], ["O", 0.427, 0.188, 0.7907], ["Y", 0.4801, 0.9328, 0.7197], ["O", 0.2716, 0.4481, 0.8573], ["Mg", 0.8256, 0.3582, 0.6547], ["Mg", 0.7931, 0.5231, 0.7678], ["Y", 0.6943, 0.3864, 0.8516], ["Y", 0.5074, 0.6867, 0.661], ["O", 0.1199, 0.0118, 0.7999], ["Mg", 0.8053, 0.6992, 0.7103], ["O", 0.8242, 0.5102, 0.6845], ["O", 0.3329, 0.307, 0.7436], ["Y", 0.0702, 0.7168, 0.8208], ["O", 0.9937, 0.4617, 0.9613], ["O", 0.41, 0.1195, 0.9026], ["O", 0.6614, 0.351, 0.6354], ["O", 0.9175, 0.5379, 0.8447], ["O", 0.8354, 0.2083, 0.6329], ["O", 0.0006, 0.1932, 0.7438], ["Mg", 0.7639, 0.6964, 0.8214], ["O", 0.8481, 0.8515, 0.7378], ["Y", 0.6361, 0.7926, 0.8746], ["Y", 0.5018, 0.8514, 0.9358], ["Y", 0.4941, 0.3012, 0.9315], ["O", 0.3253, 0.1714, 0.636], ["O", 0.0731, 0.993, 0.9193], ["O", 0.3661, 0.0287, 0.6974]]}, "structure_after_r2scan": {"lattice_angstrom": [[9.567, 5.524, 0.0], [-9.567, 5.524, 0.0], [0.0, 0.0, 47.106]], "sites_fractional": [["Ga", 0.9989, 0.5021, 0.5965], ["Ga", 0.1665, 0.8381, 0.5969], ["Ga", 0.9937, 0.9989, 0.597], ["Ga", 0.1651, 0.3348, 0.5873], ["Ga", 0.3321, 0.6703, 0.596], ["Ga", 0.3329, 0.1682, 0.5969], ["Ga", 0.5, 0.501, 0.5968], ["Ga", 0.6669, 0.8366, 0.5954], ["Ga", 0.4994, 0.003, 0.5956], ["Ga", 0.6639, 0.335, 0.5963], ["Ga", 0.8336, 0.6666, 0.595], ["Ga", 0.8322, 0.1724, 0.5954], ["N", 0.165, 0.6699, 0.5825], ["N", 0.332, 0.003, 0.5822], ["N", 0.1643, 0.1658, 0.5825], ["N", 0.3341, 0.5027, 0.5821], ["N", 0.5002, 0.8361, 0.5819], ["N", 0.4968, 0.3345, 0.5824], ["N", 0.6649, 0.6677, 0.5823], ["N", 0.8326, 0.0049, 0.582], ["N", 0.6645, 0.1699, 0.5816], ["N", 0.8313, 0.4989, 0.5817], ["N", 0.0001, 0.8359, 0.5821], ["N", 0.9998, 0.3371, 0.5811], ["Ga", 0.1662, 0.6675, 0.5412], ["Ga", 0.3331, 0.9999, 0.541], ["Ga", 0.1664, 0.1639, 0.5402], ["Ga", 0.3361, 0.5028, 0.54], ["Ga", 0.5006, 0.8344, 0.5408], ["Ga", 0.4999, 0.3334, 0.5411], ["Ga", 0.6668, 0.667, 0.5409], ["Ga", 0.8333, 0.0005, 0.5409], ["Ga", 0.6658, 0.1671, 0.5407], ["Ga", 0.8327, 0.4996, 0.5408], ["Ga", 0.0004, 0.8334, 0.541], ["Ga", 0.9976, 0.3339, 0.5396], ["N", 0.0, 0.5, 0.5269], ["N", 0.1667, 0.8333, 0.5269], ["N", 0.0, 0.0, 0.5269], ["N", 0.1667, 0.3333, 0.5269], ["N", 0.3333, 0.6667, 0.5269], ["N", 0.3333, 0.1667, 0.5269], ["N", 0.5, 0.5, 0.5269], ["N", 0.6667, 0.8333, 0.5269], ["N", 0.5, 0.0, 0.5269], ["N", 0.6667, 0.3333, 0.5269], ["N", 0.8333, 0.6667, 0.5269], ["N", 0.8333, 0.1667, 0.5269], ["Ga", 0.0, 0.5, 0.4854], ["Ga", 0.1667, 0.8333, 0.4854], ["Ga", 0.0, 0.0, 0.4854], ["Ga", 0.1667, 0.3333, 0.4854], ["Ga", 0.3333, 0.6667, 0.4854], ["Ga", 0.3333, 0.1667, 0.4854], ["Ga", 0.5, 0.5, 0.4854], ["Ga", 0.6667, 0.8333, 0.4854], ["Ga", 0.5, 0.0, 0.4854], ["Ga", 0.6667, 0.3333, 0.4854], ["Ga", 0.8333, 0.6667, 0.4854], ["Ga", 0.8333, 0.1667, 0.4854], ["N", 0.1667, 0.6667, 0.4718], ["N", 0.3333, 1.0, 0.4718], ["N", 0.1667, 0.1667, 0.4718], ["N", 0.3333, 0.5, 0.4718], ["N", 0.5, 0.8333, 0.4718], ["N", 0.5, 0.3333, 0.4718], ["N", 0.6667, 0.6667, 0.4718], ["N", 0.8333, 1.0, 0.4718], ["N", 0.6667, 0.1667, 0.4718], ["N", 0.8333, 0.5, 0.4718], ["N", 0.0, 0.8333, 0.4718], ["N", 1.0, 0.3333, 0.4718], ["Ga", 0.1667, 0.6667, 0.4302], ["Ga", 0.3333, 1.0, 0.4302], ["Ga", 0.1667, 0.1667, 0.4302], ["Ga", 0.3333, 0.5, 0.4302], ["Ga", 0.5, 0.8333, 0.4302], ["Ga", 0.5, 0.3333, 0.4302], ["Ga", 0.6667, 0.6667, 0.4302], ["Ga", 0.8333, 1.0, 0.4302], ["Ga", 0.6667, 0.1667, 0.4302], ["Ga", 0.8333, 0.5, 0.4302], ["Ga", 0.0, 0.8333, 0.4302], ["Ga", 1.0, 0.3333, 0.4302], ["N", 0.0, 0.5, 0.4166], ["N", 0.1667, 0.8333, 0.4166], ["N", 0.0, 0.0, 0.4166], ["N", 0.1667, 0.3333, 0.4166], ["N", 0.3333, 0.6667, 0.4166], ["N", 0.3333, 0.1667, 0.4166], ["N", 0.5, 0.5, 0.4166], ["N", 0.6667, 0.8333, 0.4166], ["N", 0.5, 0.0, 0.4166], ["N", 0.6667, 0.3333, 0.4166], ["N", 0.8333, 0.6667, 0.4166], ["N", 0.8333, 0.1667, 0.4166], ["Ga", 0.0, 0.5, 0.3751], ["Ga", 0.1667, 0.8333, 0.3751], ["Ga", 0.0, 0.0, 0.3751], ["Ga", 0.1667, 0.3333, 0.3751], ["Ga", 0.3333, 0.6667, 0.3751], ["Ga", 0.3333, 0.1667, 0.3751], ["Ga", 0.5, 0.5, 0.3751], ["Ga", 0.6667, 0.8333, 0.3751], ["Ga", 0.5, 0.0, 0.3751], ["Ga", 0.6667, 0.3333, 0.3751], ["Ga", 0.8333, 0.6667, 0.3751], ["Ga", 0.8333, 0.1667, 0.3751], ["N", 0.1667, 0.6667, 0.3615], ["N", 0.3333, 1.0, 0.3615], ["N", 0.1667, 0.1667, 0.3615], ["N", 0.3333, 0.5, 0.3615], ["N", 0.5, 0.8333, 0.3615], ["N", 0.5, 0.3333, 0.3615], ["N", 0.6667, 0.6667, 0.3615], ["N", 0.8333, 1.0, 0.3615], ["N", 0.6667, 0.1667, 0.3615], ["N", 0.8333, 0.5, 0.3615], ["N", 0.0, 0.8333, 0.3615], ["N", 1.0, 0.3333, 0.3615], ["H", 0.3333, 1.0, 0.3398], ["H", 0.1667, 0.1667, 0.3398], ["H", 0.3333, 0.5, 0.3398], ["H", 0.5, 0.8333, 0.3398], ["H", 0.6667, 0.6667, 0.3398], ["H", 0.6667, 0.1667, 0.3398], ["H", 0.8333, 0.5, 0.3398], ["H", 0.0, 0.8333, 0.3398], ["H", 1.0, 0.3333, 0.3398], ["Ga", 0.9984, 0.497, 0.9991], ["Ga", 0.1698, 0.8296, 0.0012], ["Ga", 0.9989, 0.9928, 0.0076], ["Ga", 0.1657, 0.3322, 0.0069], ["Ga", 0.3333, 0.6628, 0.9981], ["Ga", 0.3375, 0.1643, 0.0002], ["Ga", 0.5101, 0.4984, 0.9973], ["Ga", 0.6649, 0.8289, 0.9981], ["Ga", 0.4986, 0.0003, 0.9981], ["Ga", 0.6726, 0.3336, 0.9967], ["Ga", 0.8387, 0.6792, 0.9988], ["Ga", 0.835, 0.1597, 0.0003], ["N", 0.1675, 0.6594, 0.0136], ["N", 0.3339, 0.9985, 0.0145], ["N", 0.1669, 0.1646, 0.0139], ["N", 0.3383, 0.4968, 0.0122], ["N", 0.4983, 0.8307, 0.0126], ["N", 0.5054, 0.3319, 0.0128], ["N", 0.6661, 0.6659, 0.0135], ["N", 0.832, 0.9931, 0.0147], ["N", 0.6703, 0.1665, 0.0125], ["N", 0.8348, 0.5053, 0.0118], ["N", 0.0064, 0.8324, 0.016], ["N", 0.9988, 0.3309, 0.0146], ["Ga", 0.167, 0.6653, 0.0547], ["Ga", 0.334, 0.9995, 0.0551], ["Ga", 0.1683, 0.1664, 0.0565], ["Ga", 0.3371, 0.5026, 0.0549], ["Ga", 0.4997, 0.8336, 0.0539], ["Ga", 0.5022, 0.3342, 0.0541], ["Ga", 0.6666, 0.6669, 0.0544], ["Ga", 0.8307, 0.9986, 0.0559], ["Ga", 0.6659, 0.1668, 0.054], ["Ga", 0.8327, 0.5007, 0.0538], ["Ga", 0.0005, 0.8308, 0.0566], ["Ga", 0.998, 0.3335, 0.0559], ["N", 0.0, 0.5, 0.0687], ["N", 0.1667, 0.8333, 0.0687], ["N", 0.0, 0.0, 0.0687], ["N", 0.1667, 0.3333, 0.0687], ["N", 0.3333, 0.6667, 0.0687], ["N", 0.3333, 0.1667, 0.0687], ["N", 0.5, 0.5, 0.0687], ["N", 0.6667, 0.8333, 0.0687], ["N", 0.5, 0.0, 0.0687], ["N", 0.6667, 0.3333, 0.0687], ["N", 0.8333, 0.6667, 0.0687], ["N", 0.8333, 0.1667, 0.0687], ["Ga", 0.0, 0.5, 0.1103], ["Ga", 0.1667, 0.8333, 0.1103], ["Ga", 0.0, 0.0, 0.1103], ["Ga", 0.1667, 0.3333, 0.1103], ["Ga", 0.3333, 0.6667, 0.1103], ["Ga", 0.3333, 0.1667, 0.1103], ["Ga", 0.5, 0.5, 0.1103], ["Ga", 0.6667, 0.8333, 0.1103], ["Ga", 0.5, 0.0, 0.1103], ["Ga", 0.6667, 0.3333, 0.1103], ["Ga", 0.8333, 0.6667, 0.1103], ["Ga", 0.8333, 0.1667, 0.1103], ["N", 0.1667, 0.6667, 0.1239], ["N", 0.3333, 1.0, 0.1239], ["N", 0.1667, 0.1667, 0.1239], ["N", 0.3333, 0.5, 0.1239], ["N", 0.5, 0.8333, 0.1239], ["N", 0.5, 0.3333, 0.1239], ["N", 0.6667, 0.6667, 0.1239], ["N", 0.8333, 1.0, 0.1239], ["N", 0.6667, 0.1667, 0.1239], ["N", 0.8333, 0.5, 0.1239], ["N", 0.0, 0.8333, 0.1239], ["N", 1.0, 0.3333, 0.1239], ["Ga", 0.1667, 0.6667, 0.1654], ["Ga", 0.3333, 1.0, 0.1654], ["Ga", 0.1667, 0.1667, 0.1654], ["Ga", 0.3333, 0.5, 0.1654], ["Ga", 0.5, 0.8333, 0.1654], ["Ga", 0.5, 0.3333, 0.1654], ["Ga", 0.6667, 0.6667, 0.1654], ["Ga", 0.8333, 1.0, 0.1654], ["Ga", 0.6667, 0.1667, 0.1654], ["Ga", 0.8333, 0.5, 0.1654], ["Ga", 0.0, 0.8333, 0.1654], ["Ga", 1.0, 0.3333, 0.1654], ["N", 0.0, 0.5, 0.179], ["N", 0.1667, 0.8333, 0.179], ["N", 0.0, 0.0, 0.179], ["N", 0.1667, 0.3333, 0.179], ["N", 0.3333, 0.6667, 0.179], ["N", 0.3333, 0.1667, 0.179], ["N", 0.5, 0.5, 0.179], ["N", 0.6667, 0.8333, 0.179], ["N", 0.5, 0.0, 0.179], ["N", 0.6667, 0.3333, 0.179], ["N", 0.8333, 0.6667, 0.179], ["N", 0.8333, 0.1667, 0.179], ["Ga", 0.0, 0.5, 0.2205], ["Ga", 0.1667, 0.8333, 0.2205], ["Ga", 0.0, 0.0, 0.2205], ["Ga", 0.1667, 0.3333, 0.2205], ["Ga", 0.3333, 0.6667, 0.2205], ["Ga", 0.3333, 0.1667, 0.2205], ["Ga", 0.5, 0.5, 0.2205], ["Ga", 0.6667, 0.8333, 0.2205], ["Ga", 0.5, 0.0, 0.2205], ["Ga", 0.6667, 0.3333, 0.2205], ["Ga", 0.8333, 0.6667, 0.2205], ["Ga", 0.8333, 0.1667, 0.2205], ["N", 0.1667, 0.6667, 0.2341], ["N", 0.3333, 1.0, 0.2341], ["N", 0.1667, 0.1667, 0.2341], ["N", 0.3333, 0.5, 0.2341], ["N", 0.5, 0.8333, 0.2341], ["N", 0.5, 0.3333, 0.2341], ["N", 0.6667, 0.6667, 0.2341], ["N", 0.8333, 1.0, 0.2341], ["N", 0.6667, 0.1667, 0.2341], ["N", 0.8333, 0.5, 0.2341], ["N", 0.0, 0.8333, 0.2341], ["N", 1.0, 0.3333, 0.2341], ["H", 0.3333, 1.0, 0.2558], ["H", 0.1667, 0.1667, 0.2558], ["H", 0.3333, 0.5, 0.2558], ["H", 0.5, 0.8333, 0.2558], ["H", 0.6667, 0.6667, 0.2558], ["H", 0.6667, 0.1667, 0.2558], ["H", 0.8333, 0.5, 0.2558], ["H", 0.0, 0.8333, 0.2558], ["H", 1.0, 0.3333, 0.2558], ["O", 0.7369, 0.9535, 0.8437], ["O", 0.6856, 0.6765, 0.6795], ["O", 0.6171, 0.1368, 0.8362], ["Mg", 0.2923, 0.6112, 0.8755], ["O", 0.4971, 0.8657, 0.6787], ["Y", 0.3311, 0.6783, 0.7794], ["O", 0.4561, 0.6421, 0.9035], ["O", 0.684, 0.2027, 0.6873], ["O", 0.6862, 0.336, 0.9574], ["O", 0.5018, 0.6142, 0.7795], ["Mg", 0.8349, 0.8195, 0.6535], ["O", 0.674, 0.0519, 0.75], ["O", 0.8582, 0.7623, 0.9643], ["Y", 0.8436, 0.2886, 0.9347], ["O", 0.8349, 0.663, 0.6337], ["Mg", 0.9728, 0.8643, 0.773], ["O", 0.1566, 0.0145, 0.7418], ["O", 0.1826, 0.1466, 0.6866], ["O", 0.496, 0.008, 0.6346], ["O", 0.7951, 0.805, 0.9036], ["O", 0.9918, 0.8354, 0.6875], ["O", 0.9254, 0.7957, 0.8456], ["O", 0.7321, 0.3253, 0.7511], ["Mg", 0.2745, 0.6264, 0.7128], ["O", 0.8709, 0.1496, 0.9632], ["O", 0.9863, 0.2193, 0.8456], ["O", 0.6817, 0.845, 0.6347], ["Y", 0.7927, 0.1454, 0.8688], ["Mg", 0.3211, 0.1722, 0.7168], ["Y", 0.1232, 0.2337, 0.8877], ["Mg", 0.9903, 0.8606, 0.8849], ["Y", 0.9946, 0.0409, 0.715], ["O", 0.9863, 0.9885, 0.6354], ["Y", 0.6719, 0.8424, 0.7655], ["O", 0.2979, 0.7932, 0.7426], ["Mg", 0.141, 0.3876, 0.8261], ["O", 0.3416, 0.6753, 0.6341], ["O", 0.9694, 0.6687, 0.908], ["Y", 0.2803, 0.0884, 0.833], ["Y", 0.2447, 0.984, 0.9342], ["O", 0.1759, 0.8505, 0.6367], ["Y", 0.4915, 0.1623, 0.6632], ["O", 0.6651, 0.8528, 0.96], ["O", 0.5885, 0.6043, 0.8441], ["Y", 0.4701, 0.5258, 0.7327], ["Y", 0.1351, 0.6439, 0.9343], ["Mg", 0.1438, 0.0032, 0.6558], ["Mg", 0.2459, 0.1458, 0.774], ["Mg", 0.1768, 0.3361, 0.7593], ["O", 0.1158, 0.5126, 0.898], ["Y", 0.4502, 0.4517, 0.8766], ["O", 0.3479, 0.5159, 0.6909], ["O", 0.1153, 0.0658, 0.8622], ["O", 0.6803, 0.4676, 0.8059], ["Mg", 0.5601, 0.9203, 0.8279], ["O", 0.3243, 0.1638, 0.9623], ["O", 0.6192, 0.9704, 0.898], ["Mg", 0.9549, 0.5157, 0.8827], ["O", 0.5144, 0.9011, 0.7894], ["O", 0.2509, 0.5201, 0.7464], ["O", 0.4759, 0.9988, 0.9603], ["Mg", 0.6746, 0.3878, 0.7135], ["O", 0.2516, 0.8901, 0.8448], ["O", 0.3048, 0.8268, 0.9119], ["Mg", 0.3843, 0.5192, 0.9369], ["O", 0.1724, 0.578, 0.8123], ["O", 0.4506, 0.3039, 0.8456], ["O", 0.791, 0.3246, 0.8897], ["Mg", 0.6715, 0.5133, 0.6565], ["Y", 0.3199, 0.3401, 0.6656], ["Y", 0.8726, 0.9755, 0.9359], ["O", 0.8257, 0.0559, 0.696], ["O", 0.9182, 0.1598, 0.9073], ["Y", 0.0056, 0.6588, 0.6613], ["O", 0.1516, 0.8081, 0.9635], ["Y", 0.8287, 0.2175, 0.726], ["O", 0.3199, 0.3453, 0.9148], ["O", 0.8116, 0.8396, 0.7969], ["O", 0.4873, 0.3322, 0.6906], ["Y", 0.5966, 0.1505, 0.7858], ["O", 0.2278, 0.3104, 0.7984], ["O", 0.6291, 0.4544, 0.8983], ["O", 0.9865, 0.4933, 0.6347], ["O", 0.4389, 0.7852, 0.8557], ["O", 0.1889, 0.7079, 0.6878], ["O", 0.4911, 0.496, 0.6362], ["Y", 0.4193, 0.9578, 0.8774], ["Y", 0.9501, 0.0014, 0.8288], ["Y", 0.7031, 0.0278, 0.6596], ["O", 0.9644, 0.6848, 0.78], ["Y", 0.7734, 0.6273, 0.9274], ["O", 0.5184, 0.749, 0.7296], ["Mg", 0.3311, 0.8245, 0.6546], ["O", 0.3266, 0.6408, 0.9587], ["O", 0.6828, 0.5435, 0.7362], ["Y", 0.4647, 0.4311, 0.8062], ["Y", 0.1664, 0.8475, 0.72], ["O", 0.5279, 0.4994, 0.9584], ["O", 0.4181, 0.1692, 0.7911], ["Y", 0.4978, 0.9323, 0.7211], ["O", 0.2608, 0.4307, 0.8592], ["Mg", 0.8168, 0.3485, 0.6546], ["Mg", 0.7826, 0.514, 0.7694], ["Y", 0.6782, 0.37, 0.8524], ["Y", 0.5042, 0.6823, 0.6628], ["O", 0.1132, 0.0035, 0.8006], ["Mg", 0.8013, 0.7046, 0.7119], ["O", 0.8172, 0.4955, 0.6837], ["O", 0.3352, 0.3058, 0.7458], ["Y", 0.0623, 0.7016, 0.8225], ["O", 0.9899, 0.4659, 0.9608], ["O", 0.4093, 0.1196, 0.903], ["O", 0.6512, 0.3397, 0.6355], ["O", 0.8989, 0.524, 0.845], ["O", 0.831, 0.2002, 0.6332], ["O", 0.0036, 0.2057, 0.7422], ["Mg", 0.763, 0.6744, 0.8218], ["O", 0.8537, 0.8545, 0.7396], ["Y", 0.6294, 0.7843, 0.8738], ["Y", 0.497, 0.848, 0.9356], ["Y", 0.4943, 0.2979, 0.9322], ["O", 0.3191, 0.1683, 0.6363], ["O", 0.068, 0.0004, 0.9189], ["O", 0.3619, 0.0238, 0.7012]]}, "definitions": "The barrier for holes is the channel's valence edge less the insulator's, and that for electrons is the insulator's conduction edge less the channel's. By our own rule, the glass's valence edge passes over one filled level for every 20 anions, which in oxides usually puts it 0.2 to 0.7 eV under the highest, and with nitrogen can put it further. Its conduction edge passes over up to as many empty levels that are spread over fewer than ten atoms.", "run_times": ["r²SCAN and HSE06 on the channel's crystal (4 atoms): 11 s on 16 vCPUs (Intel Xeon).", "melt, quench and vibrations of the glass with PET-MAD, 6 runs (108 atoms): 1,832 to 1,926 s each on 4 vCPUs (AMD EPYC).", "r²SCAN relaxation of the glass in the DFT code, 6 runs (108 atoms): 109 to 269 s each on 16 vCPUs (AMD EPYC, Intel Xeon).", "levels of the glass in the DFT code, once with HSE06 and twice with dielectric-dependent PBE0, 6 runs (108 atoms): 342 to 834 s each on 16 vCPUs (AMD EPYC, Intel Xeon).", "melt and quench of the insulator on the channel with PET-MAD, 10 runs (292 atoms): 548 to 1,705 s each on 16 vCPUs (AMD EPYC, Intel Xeon).", "r²SCAN relaxation of the stack in the DFT code, 10 runs (382 atoms): 461 to 1,445 s each on 16 vCPUs (Intel Xeon)."]}